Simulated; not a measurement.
{"material": "amorphous SiO₂/largely crystalline HfO₂ with an oxide layer of 75% Ce and 25% Ga", "family": "dipole layers between amorphous silica and largely crystalline hafnia", "design": {"dopant": "Ce", "codopant": "Ga", "share": 25}, "added_cations_1e14_per_cm2": {"Ce": 5.44, "Ga": 1.81}, "method": "Learned potentials made this structure. NEP89 quenched the two films, and PET-MAD relaxed them, and then, with every mass set to 25 u, melted the middle of the stack at 5000 K, held it at 3200 K for 4.5 ps, cooled it to 1400 K in 9 ps and then to 100 K, and relaxed it. r²SCAN at 500 eV (PAW, Γ point, dipole correction) then relaxed it for up to 12 steps, towards 0.12 eV/Å. Atoms tagged 0 stayed where the potentials put them, and those tagged 2 moved as one body. The undoped stacks' and crystalline oxides' values were calculated beforehand in the DFT code, with the same PAW files. A threshold shift is the vacuum step of a blank, which is the same stack with a layer of HfO₂, less this stack's.", "check_against_measurements": "This method missed its check: for six elements, differences between mean shifts were 0.32 V off, where 0.25 was allowed and predicting no change gives 0.44. That supports a large change's direction, and not its size. The other quantities are unchecked. No measured shift was compared for Ce. No measured shift was compared for Ga.", "limits": "There is no silicon channel, gate metal or fixed charge, and the layer was put at the interface by hand. The potentials have no explicit long-range electrostatics. PET-MAD's energies favour large dipoles more than r²SCAN's do, so it probably exaggerates differences between layers. The slab's free faces can set its gap. The melt's height is fixed by an assumed volume for each oxide, which the added thickness mostly repeats.", "note": "This is one small glass. Its step scatters from glass to glass by 0.6 to 1.2 V, depending on the layer, so only the mean of many is a prediction. A state's shares are as the DFT code divides it among the atoms, and another division would give other shares.", "zero_of_the_shifts": "The blank only adds HfO₂ to HfO₂, which should shift nothing, yet its vacuum step lies 0.26 ± 0.05 V from that of the stack with no layer, for an unknown cause. So the zero of these shifts is unsure by about that much, and those from the blank were mostly more negative than the measured ones.", "threshold_shift_of_all_cells_V": {"mean": -0.463, "standard_error": 0.065, "cells": 123, "mean_from_the_stack_with_no_layer": -0.201}, "r2SCAN": {"vacuum_step_hafnia_less_silica_eV": -0.672, "slab_gap_eV": 0.796, "highest_filled_state_shares": {"O": 0.95, "Si": 0.0, "Hf": 0.05, "Ce": 0.0, "Ga": 0.0}, "lowest_empty_state_shares": {"O": 0.04, "Si": 0.0, "Hf": 0.0, "Ce": 0.95, "Ga": 0.0}, "threshold_shift_V": -1.256, "largest_force_left_eV_per_angstrom": 0.115, "dopants": {"Ce": {"effective_coordination_number": 4.92, "oxygen_bond_angstrom": 2.24, "share_of_its_oxygens_on_Si": 0.64, "share_of_its_oxygens_on_Hf": 0.36}, "Ga": {"effective_coordination_number": 4.23, "oxygen_bond_angstrom": 1.866, "share_of_its_oxygens_on_Si": 0.67, "share_of_its_oxygens_on_Hf": 0.22}}, "Si_O_Si_bridges": 36, "oxygens_on_one_Si": 24, "O_O_bonds": 0}, "structure_from_the_learned_potentials": {"cell_angstrom": [10.5, 10.5, 29.0], "elements": "O O O O Si O O Si Si Si O O Si O O O O Si Si O O O O O Si Si O Si O O O O O Si Si Si O Si Si Si Si O O O O O O Si O O O O O O O O O O Si Si Si O O Si O O Si O O O Si O O O O O Hf O O Hf O O O O Hf O O O O O O O Hf O Hf O Hf O O Hf O O Hf Hf Hf Hf O Hf Hf O O Hf O O Hf O O O O O O Hf Hf O Hf O O O O O Hf Hf Hf O O Hf O Hf O O Hf O O O Ce Ce O O O O Ce O O Ga O O O O Ce O O Ce O O Ga Ce O", "tags": "10110100000110001001000101100101011111111000110110010101111011101001000121111222212212211111221112221112111221121212212121112112121222221221122211111111111111111111111", "positions_angstrom": [[3.557, 6.25, 15.009], [8.428, 9.501, 7.203], [1.404, 2.262, 9.255], [2.609, 7.248, 17.234], [6.46, 1.243, 5.726], [6.815, 9.343, 11.996], [7.334, 5.438, 5.443], [0.918, 10.482, 6.24], [5.293, 10.36, 7.971], [8.407, 6.592, 5.902], [3.147, 2.494, 5.809], [9.213, 8.693, 11.511], [7.665, 8.36, 11.044], [2.041, 4.934, 5.779], [6.105, 4.55, 7.693], [6.341, 0.931, 7.319], [4.822, 10.41, 9.516], [0.314, 2.493, 8.053], [7.405, 8.448, 7.898], [2.426, 7.765, 9.315], [0.814, 1.424, 6.963], [8.409, 8.034, 5.071], [5.873, 8.886, 7.51], [4.702, 5.388, 9.694], [0.693, 5.272, 6.647], [2.918, 2.866, 12.822], [3.573, 2.294, 11.467], [3.574, 0.929, 5.854], [9.287, 2.164, 8.446], [5.197, 2.739, 9.489], [3.861, 0.274, 7.33], [1.415, 3.248, 12.377], [2.281, 0.068, 5.342], [1.108, 7.875, 8.316], [2.466, 5.99, 16.25], [9.89, 1.39, 15.256], [8.296, 4.276, 20.19], [0.204, 8.777, 10.816], [9.07, 2.572, 10.037], [4.564, 5.168, 14.328], [4.193, 0.628, 13.855], [7.872, 6.982, 7.394], [10.147, 10.115, 5.292], [5.003, 0.852, 5.056], [3.669, 4.158, 13.437], [10.377, 8.072, 9.352], [0.218, 3.897, 7.312], [6.19, 2.819, 10.784], [8.207, 1.521, 15.333], [9.927, 5.966, 5.876], [1.153, 6.205, 7.875], [7.019, 6.852, 11.303], [7.592, 0.254, 5.066], [1.783, 5.4, 10.774], [3.555, 4.084, 7.82], [9.144, 1.352, 11.057], [3.776, 7.084, 11.521], [5.915, 4.108, 11.751], [0.713, 4.437, 11.547], [6.264, 4.364, 6.061], [2.328, 6.958, 10.771], [10.02, 3.871, 10.553], [1.066, 10.139, 10.642], [4.898, 4.13, 8.734], [7.637, 3.352, 10.16], [6.743, 2.852, 5.612], [3.355, 4.049, 6.194], [10.371, 5.207, 12.711], [0.94, 9.397, 7.444], [4.732, 4.597, 5.506], [8.635, 9.6, 5.593], [7.516, 8.634, 9.48], [4.471, 9.58, 22.128], [8.367, 7.83, 20.247], [0.054, 2.851, 15.058], [5.456, 6.097, 13.291], [9.252, 4.441, 18.355], [7.24, 0.834, 23.888], [1.942, 9.578, 21.922], [0.7, 2.58, 23.51], [7.239, 7.836, 23.9], [8.342, 9.732, 18.326], [7.239, 4.329, 23.894], [4.796, 4.334, 23.937], [4.344, 0.954, 18.463], [4.796, 7.828, 23.939], [4.475, 2.582, 22.123], [6.427, 1.484, 11.582], [8.343, 0.914, 20.322], [8.092, 2.414, 18.14], [2.937, 4.14, 20.22], [3.081, 7.978, 20.227], [5.944, 2.581, 23.517], [9.718, 9.58, 22.131], [4.085, 4.196, 18.612], [9.901, 0.524, 13.881], [6.925, 2.601, 19.826], [4.798, 0.833, 23.939], [7.191, 6.089, 21.939], [5.943, 9.58, 23.52], [10.311, 0.768, 16.677], [0.429, 8.92, 18.768], [10.035, 4.719, 14.818], [0.694, 6.081, 23.513], [1.715, 2.491, 19.829], [1.929, 9.604, 19.807], [0.084, 2.984, 18.772], [3.356, 7.83, 22.408], [5.939, 6.081, 23.52], [2.991, 4.689, 17.034], [3.131, 0.855, 20.293], [8.604, 7.832, 22.421], [1.0, 5.735, 15.602], [7.189, 9.582, 21.935], [6.591, 6.106, 19.901], [4.473, 6.083, 22.12], [10.052, 4.334, 23.941], [8.702, 4.532, 16.37], [1.993, 7.834, 23.886], [5.734, 4.244, 20.134], [9.72, 6.084, 22.127], [9.434, 7.721, 18.43], [7.115, 9.588, 19.878], [2.948, 2.359, 18.245], [3.359, 4.332, 22.405], [6.472, 8.543, 14.631], [3.333, 9.75, 18.244], [1.946, 2.583, 21.922], [5.608, 8.115, 17.084], [1.993, 4.328, 23.879], [4.093, 7.8, 18.429], [3.361, 0.831, 22.405], [8.607, 4.333, 22.42], [10.053, 0.832, 23.94], [9.722, 2.584, 22.127], [0.698, 9.578, 23.512], [5.498, 2.786, 18.107], [8.61, 0.832, 22.417], [1.993, 0.829, 23.876], [5.802, 8.054, 19.809], [9.576, 0.904, 18.518], [1.943, 6.087, 21.926], [10.05, 7.829, 23.944], [7.195, 2.586, 21.933], [8.032, 0.85, 12.842], [8.094, 4.956, 12.251], [10.374, 5.994, 18.57], [4.077, 10.308, 12.42], [7.701, 6.072, 18.265], [8.855, 7.667, 16.491], [6.553, 2.496, 16.041], [5.846, 0.743, 19.78], [5.638, 1.311, 14.219], [5.194, 5.803, 11.355], [8.288, 3.255, 13.222], [4.947, 5.991, 18.568], [0.606, 0.748, 19.844], [5.598, 0.558, 16.872], [2.865, 0.789, 10.12], [4.064, 9.794, 14.827], [5.635, 4.52, 15.373], [7.262, 6.609, 15.974], [8.379, 5.905, 14.186], [1.201, 7.761, 11.628], [5.539, 9.501, 15.941], [5.04, 8.453, 13.031], [2.984, 1.702, 13.96]]}, "structure_after_r2SCAN": {"cell_angstrom": [10.5, 10.5, 29.0], "elements": "O O O O Si O O Si Si Si O O Si O O O O Si Si O O O O O Si Si O Si O O O O O Si Si Si O Si Si Si Si O O O O O O Si O O O O O O O O O O Si Si Si O O Si O O Si O O O Si O O O O O Hf O O Hf O O O O Hf O O O O O O O Hf O Hf O Hf O O Hf O O Hf Hf Hf Hf O Hf Hf O O Hf O O Hf O O O O O O Hf Hf O Hf O O O O O Hf Hf Hf O O Hf O Hf O O Hf O O O Ce Ce O O O O Ce O O Ga O O O O Ce O O Ce O O Ga Ce O", "tags": "10110100000110001001000101100101011111111000110110010101111011101001000121111222212212211111221112221112111221121212212121112112121222221221122211111111111111111111111", "positions_angstrom": [[3.266, 6.088, 15.064], [8.428, 9.501, 7.203], [1.39, 2.264, 9.256], [2.168, 6.996, 17.272], [6.46, 1.243, 5.726], [6.783, 9.386, 12.048], [7.334, 5.438, 5.443], [0.918, 10.482, 6.24], [5.293, 10.36, 7.971], [8.407, 6.592, 5.902], [3.147, 2.494, 5.809], [9.152, 8.651, 11.503], [7.589, 8.383, 11.074], [2.041, 4.934, 5.779], [6.105, 4.55, 7.693], [6.341, 0.931, 7.319], [4.833, 10.419, 9.514], [0.314, 2.493, 8.053], [7.405, 8.448, 7.898], [2.388, 7.777, 9.329], [0.814, 1.424, 6.963], [8.409, 8.034, 5.071], [5.873, 8.886, 7.51], [4.718, 5.379, 9.712], [0.693, 5.272, 6.647], [2.722, 2.804, 12.824], [3.418, 2.267, 11.478], [3.574, 0.929, 5.854], [9.287, 2.164, 8.446], [5.143, 2.741, 9.521], [3.861, 0.274, 7.33], [1.239, 3.25, 12.397], [2.281, 0.068, 5.342], [1.088, 7.872, 8.309], [2.139, 5.761, 16.25], [9.548, 1.244, 15.44], [7.719, 4.114, 20.269], [0.132, 8.771, 10.796], [9.031, 2.571, 10.033], [4.332, 5.095, 14.367], [3.902, 0.538, 13.856], [7.872, 6.982, 7.394], [10.147, 10.115, 5.292], [5.003, 0.852, 5.056], [3.527, 4.046, 13.448], [10.338, 8.047, 9.331], [0.218, 3.897, 7.312], [6.128, 2.822, 10.819], [7.88, 1.499, 15.35], [9.927, 5.966, 5.876], [1.153, 6.205, 7.875], [6.864, 6.918, 11.403], [7.592, 0.254, 5.066], [1.704, 5.413, 10.808], [3.555, 4.084, 7.82], [9.09, 1.356, 11.059], [3.706, 7.094, 11.509], [5.88, 4.12, 11.789], [0.601, 4.478, 11.574], [6.264, 4.364, 6.061], [2.254, 6.966, 10.781], [9.945, 3.898, 10.54], [0.976, 10.137, 10.609], [4.898, 4.13, 8.734], [7.577, 3.315, 10.178], [6.743, 2.852, 5.612], [3.355, 4.049, 6.194], [10.243, 5.257, 12.715], [0.94, 9.397, 7.444], [4.732, 4.597, 5.506], [8.635, 9.6, 5.593], [7.481, 8.606, 9.494], [3.862, 9.406, 22.243], [7.793, 7.632, 20.354], [-0.199, 2.656, 15.266], [5.202, 6.079, 13.364], [8.74, 4.292, 18.451], [6.631, 0.66, 24.003], [1.333, 9.404, 22.037], [0.091, 2.406, 23.625], [6.63, 7.662, 24.015], [7.811, 9.544, 18.464], [6.63, 4.155, 24.009], [4.187, 4.16, 24.052], [3.782, 0.781, 18.548], [4.187, 7.654, 24.054], [3.866, 2.408, 22.238], [6.308, 1.517, 11.674], [7.77, 0.765, 20.425], [7.538, 2.238, 18.194], [2.348, 3.974, 20.318], [2.536, 7.804, 20.316], [5.336, 2.407, 23.632], [9.109, 9.406, 22.246], [3.548, 4.017, 18.74], [9.663, 0.367, 14.065], [6.371, 2.434, 19.93], [4.189, 0.659, 24.054], [6.582, 5.915, 22.054], [5.334, 9.406, 23.635], [9.824, 0.574, 16.863], [-0.083, 8.716, 18.903], [9.697, 4.477, 14.847], [0.086, 5.907, 23.628], [1.162, 2.316, 19.952], [1.406, 9.43, 19.932], [-0.49, 2.8, 18.922], [2.748, 7.656, 22.523], [5.33, 5.907, 23.635], [2.684, 4.453, 17.012], [2.585, 0.688, 20.388], [7.995, 7.658, 22.536], [0.703, 5.485, 15.553], [6.58, 9.408, 22.05], [6.062, 5.917, 19.99], [3.865, 5.908, 22.235], [9.443, 4.16, 24.056], [8.381, 4.424, 16.413], [1.384, 7.66, 24.001], [5.171, 4.047, 20.238], [9.111, 5.91, 22.242], [8.918, 7.554, 18.582], [6.549, 9.409, 19.997], [2.391, 2.192, 18.361], [2.751, 4.158, 22.52], [6.166, 8.464, 14.746], [2.8, 9.57, 18.331], [1.337, 2.409, 22.037], [5.082, 7.896, 17.13], [1.384, 4.153, 23.994], [3.569, 7.622, 18.519], [2.753, 0.657, 22.52], [7.999, 4.159, 22.535], [9.444, 0.658, 24.054], [9.113, 2.41, 22.242], [0.089, 9.404, 23.627], [4.962, 2.611, 18.182], [8.001, 0.658, 22.532], [1.384, 0.654, 23.991], [5.266, 7.89, 19.875], [9.035, 0.727, 18.682], [1.335, 5.913, 22.041], [9.442, 7.655, 24.059], [6.586, 2.412, 22.048], [7.979, 0.91, 12.875], [8.045, 4.977, 12.209], [9.85, 5.82, 18.745], [3.941, 10.284, 12.385], [7.159, 5.859, 18.308], [8.449, 7.493, 16.612], [6.119, 2.294, 16.187], [5.291, 0.562, 19.848], [5.276, 1.277, 14.336], [5.097, 5.789, 11.406], [8.398, 3.259, 13.247], [4.399, 5.816, 18.732], [0.06, 0.562, 19.971], [5.079, 0.382, 16.949], [2.822, 0.756, 10.109], [3.758, 9.664, 14.754], [5.399, 4.426, 15.408], [6.917, 6.421, 16.002], [8.11, 5.778, 14.178], [1.135, 7.782, 11.627], [5.069, 9.303, 16.035], [4.978, 8.451, 13.01], [2.666, 1.586, 13.905]]}, "run_times": ["melt and quench of 2 cells with the learned potential PET-MAD, 64 runs (167 atoms): 2,063 to 5,001 s each on 4 vCPUs (AMD EPYC, Intel Xeon).", "r²SCAN relaxation, 128 runs (167 atoms): 434 to 13,799 s each on 16 vCPUs (AMD EPYC, Intel Xeon).", "HSE06 single point, 4 runs (167 atoms): 563 to 1,136 s each on 16 vCPUs (AMD EPYC, Intel Xeon)."]}